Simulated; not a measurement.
{"formula": "RhIrAl2", "space_group": "P4/mmm", "property": "Bader charges", "method": {"name": "r²SCAN, with Bader's analysis of the density", "program": "our DFT code", "known_error": "In our tests on over 100 crystals, our DFT code's and VASP's mean charges of an element differed by 0.01 e in the median, and by about 0.3 e at most, in perchlorates, where our DFT code's match a calculation with all the electrons."}, "notes": ["A Bader charge is not an oxidation state: in a salt it's usually smaller, and in an alloy it also counts how the atoms share the space.", "Our own script averages the atoms' charges, and gives any maximum of the density on a bond between two like atoms of a non-metal or metalloid to those atoms.", "Electrons between the atoms, as in an electride, count as an atom's unless the density has a maximum there.", "The values leave out spin–orbit coupling."], "values": {"mean_charges_e": {"Rh": -2.01, "Ir": -2.4, "Al": 2.2}, "mean_basin_volumes_Å3": {"Rh": 21.0, "Ir": 23.2, "Al": 4.5}}, "structure": {"cell": {"a": 2.983, "c": 5.978}, "sites": [["Rh", "1a", 0, 0, 0], ["Ir", "1b", 0, 0, 0.5], ["Al", "2h", 0.5, 0.5, 0.2473]], "relaxed_in": "r²SCAN", "starting_structure": "a calculated one from the Open Quantum Materials Database"}, "ground_state": {"method": "r²SCAN", "program": "our DFT code", "energy_above_hull_meV_per_atom": 0, "magnetic_order": "none"}, "run_times": {"this_property": ["Our DFT code, r²SCAN single point with Bader charges (4 atoms, 3,872 k-points): 19 s on 4 vCPUs (Intel Xeon)."]}}